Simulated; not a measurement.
{"formula": "TaV6W5", "space_group": "Immm", "property": "relaxed structure and formation energy", "method": {"name": "r²SCAN", "program": "dft", "known_error": "On alloys and other crystals with few anions or none in our tests, it missed measured formation enthalpies by 0.05 eV per atom and volumes by 1.5% on average. Its competing phases and elements may have used any of our builds. Put on one zero, their energies agreed within 0.13 meV per atom in nine of ten, but about one magnetic run in fifty ended in another state."}, "notes": ["A learned potential took the relaxation's first steps, and DFT finished it. No distortion of lower symmetry was looked for, except any that an order of spins or orbitals brings, so the crystal may be unstable against one.", "The values with spin–orbit coupling rest on a further run, with no atom moved. All the others leave it out.", "The hull is built from a list of measured and predicted phases of these elements, in the same method. Most of those were relaxed by a learned potential and then loosely by DFT, which in a few left the potential's cell as it was.", "In our tests the cohesive energies of 22 transition metals missed by 0.4 eV per atom on average, and a compound carries its elements' errors in proportion.", "The states at the Fermi level are averaged over about 0.1 eV.", "A label such as V1 counts that element's sites, in the structure's order.", "The formation energy is relative to bcc Ta, bcc V and bcc W.", "Our list of phases has no other structure of this formula, so none was compared."], "values": {"formation_energy_eV_per_atom": -0.059, "energy_above_hull_meV_per_atom": 54, "cohesive_energy_eV_per_atom": 6.38, "band_gap_eV": 0.0, "states_at_fermi_level_per_eV_per_atom": 0.98, "unenhanced_sommerfeld_coefficient_mJ_per_K2_per_mol_of_atoms": 2.31, "density_g_per_cm3": 13.32, "volume_Å3_per_atom": 14.61, "magnetic_order": "none", "formation_energy_with_spin_orbit_eV_per_atom": -0.05, "band_gap_with_spin_orbit_eV": 0.0, "states_at_fermi_level_with_spin_orbit_per_eV_per_atom": 1.0, "dimensions_of_bonding": 3, "is_polar": false, "nearest_neighbours_Å": {"V–W": 2.65, "Ta–V": 2.68}, "neighbours": {"Ta": "8 V (4 at 2.68 and 4 at 2.70 Å) and 6 W (4 at 3.07 and 2 at 3.08 Å)", "V1": "6 W (2 at 2.65, 2 at 2.66 and 2 at 2.68 Å), 2 Ta at 2.68 Å and 6 V (1 at 3.02, 4 at 3.10 and 1 at 3.14 Å)", "V2": "7 W (2 at 2.65, 2 at 2.66 and 3 at 2.68 Å), 1 Ta at 2.70 Å and 6 V at 3.04 to 3.11 Å", "W1": "8 V (4 at 2.65 and 4 at 2.68 Å), 2 Ta at 3.08 Å and 4 W at 3.08 Å", "W2": "8 V (2 at 2.65 and 6 at 2.66 Å) and 6 W at 3.08 Å", "W3": "8 V (2 at 2.65 and 6 at 2.68 Å), 2 Ta at 3.07 Å and 4 W at 3.08 Å"}, "lowest_mixture_of_other_formulas": [{"formula": "TaV4W", "space_group": "F-43m", "share_of_atoms": 0.5, "formation_energy_eV_per_atom": -0.13, "structure_is_from": "OQMD"}, {"formula": "VW2", "space_group": "I4/mmm", "share_of_atoms": 0.5, "formation_energy_eV_per_atom": -0.096, "structure_is_from": "OQMD"}], "energy_above_that_mixture_meV_per_atom": 54}, "structure": {"cell": {"a": 4.351, "b": 6.161, "c": 13.078}, "sites": [["Ta", "2a", 0, 0, 0], ["V", "4h", 0, 0.2448, 0.5], ["V", "8l", 0, 0.2525, 0.1687], ["W", "2d", 0.5, 0, 0.5], ["W", "4i", 0, 0, 0.3328], ["W", "4j", 0.5, 0, 0.1656]], "relaxed_in": "r²SCAN", "before_relaxation": {"source": "a calculated one from the Alexandria database", "space_group": "Immm", "cell": {"a": 4.374, "b": 6.2, "c": 13.155}, "sites": [["Ta", "2a", 0, 0, 0], ["V", "4h", 0, 0.2452, 0.5], ["V", "8l", 0, 0.2523, 0.1686], ["W", "2d", 0.5, 0, 0.5], ["W", "4i", 0, 0, 0.3328], ["W", "4j", 0.5, 0, 0.1659]]}}, "notes_on_the_results": {"notes": ["No lower state came from starting with parallel or opposed spins."]}, "run_times": {"relaxation_and_ground_state": ["The learned potential PET-OMat, first guess at the structure, which DFT may not use (12 atoms): 7 s on 4 vCPUs (Intel Xeon).", "r²SCAN single point, 9 runs (12 atoms): from 9 s (200 k-points, light settings) to 44 s (200 k-points, spin-polarised, light settings) on 4 vCPUs, summing to 4.0 min.", "r²SCAN single point, 2 runs (spin-polarised, light settings): 9 s (12 atoms, 200 k-points) and 26 s (24 atoms, 100 k-points) on 16 vCPUs (AMD EPYC).", "r²SCAN relaxation (12 atoms, 240 k-points, 5 steps): 10 s on 16 vCPUs (AMD EPYC).", "r²SCAN single point with band energies (12 atoms, 243 k-points, bands at 220 k-points): 13 s on 16 vCPUs (AMD EPYC).", "r²SCAN single point with density of states (12 atoms, 135 k-points, 1,080-point k-mesh for the density of states): 13 s on 16 vCPUs (AMD EPYC).", "r²SCAN+SOC single point with density of states (12 atoms, 135 k-points, 1,080-point k-mesh for the density of states): 42 s on 16 vCPUs (AMD EPYC).", "Together these used 47 vCPU-minutes."]}}